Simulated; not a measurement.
{"formula": "Co2Pd2O7", "space_group": "Fd-3m", "property": "Bader charges", "method": {"name": "r²SCAN+U (U = 2.3 eV on Co), with Bader's analysis of the density", "program": "our DFT code", "known_error": "In our tests on over 100 crystals, our DFT code's and VASP's mean charges of an element differed by 0.01 e in the median, and by about 0.3 e at most, in perchlorates, where our DFT code's match a calculation with all the electrons."}, "notes": ["Sites are numbered by element in the order of the structure's list, and are given only where an element's atoms differ by 0.05 e or more.", "A Bader charge is not an oxidation state: in a salt it's usually smaller, and in an alloy it also counts how the atoms share the space.", "Our own script averages the atoms' charges, and gives any maximum of the density on a bond between two like atoms of a non-metal or metalloid to those atoms.", "Electrons between the atoms, as in an electride, count as an atom's unless the density has a maximum there.", "The remaining notes are on the crystal's structure and ground state.", "r²SCAN+U can choose the wrong magnetic order, or give one to a crystal that really has none."], "caution": "The crystal's structure or ground state is in some doubt; see the notes after the results.", "values": {"mean_charges_e": {"Co": 1.53, "Pd": 1.54, "O": -0.88}, "charges_of_unlike_sites_e": {"O1": -0.95, "O2": -0.87}, "mean_basin_volumes_Å3": {"Co": 8.9, "Pd": 11.0, "O": 10.2}}, "structure": {"origin_choice": 2, "cell": {"a": 9.625}, "sites": [["Co", "16c", 0, 0, 0], ["Pd", "16d", 0.5, 0.5, 0.5], ["O", "8a", 0.125, 0.125, 0.125], ["O", "48f", 0.3997, 0.125, 0.125]], "relaxed_in": "r²SCAN+U (U = 2.3 eV on Co)", "starting_structure": "a calculated one from the Alexandria database"}, "ground_state": {"method": "r²SCAN+U", "program": "our DFT code", "energy_above_hull_meV_per_atom": 136, "magnetic_order": "ferromagnetic"}, "notes_on_the_results": {"notes": ["The remaining notes are on the crystal's structure and ground state.", "The Co ions lie on a symmetry axis and, by a rough count from the net moment, may have their d level partly filled, and no run started from a Jahn–Teller distortion that alternates from ion to ion. So r²SCAN+U could have missed a gap that needs such a distortion, or an order of the orbitals or charges.", "The crystal comes out as a metal with its U, which suits insulators: a U favours moments, and an order of charges or orbitals that would open a gap can be missed."]}, "run_times": {"this_property": ["Our DFT code, r²SCAN+U single point with Bader charges (22 atoms, 8×8×8 k-mesh, spin-polarised): 33 s on 16 vCPUs (AMD EPYC)."]}}